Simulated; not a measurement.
{"formula": "Sr3IrIn", "space_group": "Pmmn", "property": "optical response and colour of a metal", "method": {"name": "r²SCAN", "program": "dft", "known_error": "In our tests on 21 metals, its reflectance near 633 nm missed the measured one by 4 percentage points in the median, but by 19 to 28 in copper, TiN and AuAl₂, and in an earlier test by 38 in VN."}, "notes": ["The spectrum is that of independent particles, without local fields or spin–orbit coupling. The free electrons' damping isn't calculated, but taken as 0.1 eV. The transitions between bands are smeared by 0.1 eV, and their lifetimes, which would smooth peaks and dips, are left out.", "A reflectance is a flat surface's at normal incidence, and the colour is that of its mirror reflection in daylight. They and ε are means over polarisations. The film is free-standing and has that mean ε, and the sunlight is AM1.5G. The sphere is far smaller than the wavelength, and a value for a range is a mean over photon energy. The dip is the lowest clear local minimum from 390 to 750 nm, and its place is only rough.", "The lowest plasmon is taken as the first energy at which ε₁ rises through zero with an ε₂ under 2, or under 5 if that zero is sharp. The strongest peak of energy loss can lie far higher. Over 8 eV ε₁ often grazes zero, so the plasmon can be many eV wide, and another zero could have counted. Its energy hasn't been tested against measurement."], "values": {"unscreened_plasma_energy_of_free_electrons_eV": 2.48, "least_unscreened_plasma_energy_over_polarisations_eV": 1.75, "polarisation_of_plasmon_and_onset": "along c", "lowest_plasmon_eV": 9.57, "interband_onset_eV": null, "reflectance_percent": {"450 nm": 50, "550 nm": 44, "633 nm": 45, "650 nm": 46}, "permittivity_at_633_nm": {"ε1": -0.59, "ε2": 11}, "dip_in_reflectance": {"wavelength_nm": 550, "reflectance_percent": 44}, "interband_ε2": {"0.5 eV": 48, "0.75 eV": 31, "1 eV": 24, "1.25 eV": 19, "1.5 eV": 12, "2 eV": 11, "3 eV": 6.3, "5 eV": 2.8}, "plasmonic_quality_−ε1/ε2_at_633_nm": 0.05, "colour_CIELAB": {"L*": 73, "a*": 2, "b*": -4, "C*": 4}, "sunlight_absorbed_by_an_opaque_piece_percent": 48, "daylight_through_a_10_nm_film_percent": 38, "width_of_hyperbolic_range_eV": 0.0, "absorption_of_a_small_sphere_in_water_um2_per_um3": {"400 to 700 nm": 26, "700 to 1350 nm": 9.1}, "mean_interband_ε2_from_800_to_2500_nm": 25}, "structure": {"origin_choice": 2, "cell": {"a": 4.169, "b": 11.075, "c": 7.735}, "sites": [["Sr", "2a", 0.25, 0.25, 0.1204], ["Sr", "4e", 0.25, 0.0663, 0.7224], ["Ir", "2b", 0.25, 0.75, 0.1771], ["In", "2b", 0.25, 0.75, 0.5216]], "relaxed_in": "r²SCAN", "starting_structure": "a calculated one from the Alexandria database"}, "ground_state": {"method": "r²SCAN", "program": "dft", "energy_above_hull_meV_per_atom": 117, "magnetic_order": "none"}, "notes_on_the_results": {"notes": ["The free electrons' plasma energy is 2.48 eV (2.8 along a, 1.7 along b and 2.8 along c). The plasmon is given for light polarised along c, where the crystal conducts best. That polarisation's ε₁ first rises through zero at 2.46 eV, but with an ε₂ of 12 that is too damped to count as a plasmon. The lowest zero that is sharp, or has little loss, is the plasmon at 9.57 eV.", "For light polarised along c, the ε₂ of the transitions between bands is already over 1 at 0.3 eV, the lowest energy that is looked at, so no onset is given. A clear window, in which it stays under 1 just above the plasmon, is looked for only where the plasmon lies under 5 eV.", "At 633 nm, by axis, ε is 1.6 + 10i along a, −0.94 + 12i along b and −2.4 + 12i along c. Depending on the polarisation, it reflects 40% along a, 47% along b and 50% along c, a contrast of 10 points.", "Between 0.5 and 5 eV, a small sphere of it in water absorbs with its most prominent peak at 4.64 eV, where its cross-section for each volume is 98 μm² per μm³ and ε is −1.4 + 2.8i for the polarisation that absorbs most. The sphere's plasmon needs ε₁ near −3.5 and a small ε₂.", "From 0.41 eV to 2.31 eV, ε₁ is negative for one polarisation and positive for another, and that is the widest of several such stretches. But to count as hyperbolic it has to be larger in size than ε₂ in both, and no such range is 0.05 eV wide. Within that stretch it comes nearest at 0.96 eV, where ε is −1.7 + 18i along a, 9.7 + 18i along b and −23 + 39i along c."]}, "run_times": {"this_property": ["r²SCAN single point with independent-particle optics (10 atoms, 168 k-points, 84-point k-mesh for the optics, 197 bands, k·p interpolation between the k-points): 1.9 min on 4 vCPUs (AMD EPYC)."]}}